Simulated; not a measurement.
{"material": "amorphous SiO₂/largely crystalline HfO₂ with an oxide layer of 75% Dy and 25% Ce", "family": "dipole layers between amorphous silica and largely crystalline hafnia", "design": {"dopant": "Ce", "codopant": "Dy", "share": 75}, "added_cations_1e14_per_cm2": {"Ce": 1.81, "Dy": 5.44}, "method": "Learned potentials made this structure. NEP89 quenched the two films, and PET-MAD relaxed them, and then, with every mass set to 25 u, melted the middle of the stack at 5000 K, held it at 3200 K for 4.5 ps, cooled it to 1400 K in 9 ps and then to 100 K, and relaxed it. r²SCAN in our DFT code at 500 eV (PAW, Γ point, dipole correction) then relaxed it for up to 12 steps, towards 0.12 eV/Å. Atoms tagged 0 stayed where the potentials put them, and those tagged 2 moved as one body. The undoped stacks' and crystalline oxides' values were calculated beforehand in our DFT code, with the same PAW files. A threshold shift is the vacuum step of a blank, which is the same stack with a layer of HfO₂, less this stack's. The learned potential is poor for open 4f shells, so it melted Y in place of Dy, and only the DFT relaxation tells the two apart. There Dy is trivalent, with its 4f electrons held in the core, so their levels are left out of the gap.", "check_against_measurements": "This method missed its check: for six elements, differences between mean shifts were 0.32 V off, where 0.25 was allowed and predicting no change gives 0.44. That supports a large change's direction, and not its size. The other quantities are unchecked. No measured shift was compared for Ce. Measured with Dy alone, in other stacks: about −0.25 V from a 1 nm cap, of which an unknown share reached the interface (Van Elshocht et al., Journal of Vacuum Science and Technology B 27, 209, 2009).", "limits": "There is no silicon channel, gate metal or fixed charge, and the layer was put at the interface by hand. The potentials have no explicit long-range electrostatics. PET-MAD's energies favour large dipoles more than r²SCAN's do, so it probably exaggerates differences between layers. The slab's free faces can set its gap. The melt's height is fixed by an assumed volume for each oxide, which the added thickness mostly repeats.", "note": "This is one small glass. Its step scatters from glass to glass by 0.6 to 1.2 V, depending on the layer, so only the mean of many is a prediction. A state's shares are as our DFT code divides it among the atoms, and another division would give other shares.", "caution": "Some of these results are doubtful; see the notes after them.", "zero_of_the_shifts": "The blank only adds HfO₂ to HfO₂, which should shift nothing, yet its vacuum step lies 0.26 ± 0.05 V from that of the stack with no layer, for an unknown cause. So the zero of these shifts is unsure by about that much, and those from the blank were mostly more negative than the measured ones.", "threshold_shift_of_all_cells_V": {"mean": -0.515, "standard_error": 0.065, "cells": 123, "mean_from_the_stack_with_no_layer": -0.246}, "r2SCAN": {"vacuum_step_hafnia_less_silica_eV": -1.022, "slab_gap_eV": 1.509, "highest_filled_state_shares": {"Si": 0.0, "O": 0.96, "Hf": 0.04, "Dy": 0.0, "Ce": 0.0}, "lowest_empty_state_shares": {"Si": 0.0, "O": 0.04, "Hf": 0.0, "Dy": 0.0, "Ce": 0.96}, "threshold_shift_V": -0.451, "largest_force_left_eV_per_angstrom": 0.23, "dopants": {"Ce": {"effective_coordination_number": 5.54, "oxygen_bond_angstrom": 2.257, "share_of_its_oxygens_on_Si": 0.25, "share_of_its_oxygens_on_Hf": 0.83}, "Dy": {"effective_coordination_number": 5.38, "oxygen_bond_angstrom": 2.281, "share_of_its_oxygens_on_Si": 0.5, "share_of_its_oxygens_on_Hf": 0.63}}, "Si_O_Si_bridges": 41, "oxygens_on_one_Si": 14, "O_O_bonds": 0}, "structure_from_the_learned_potentials": {"cell_angstrom": [10.5, 10.5, 29.0], "elements": "Si Si O O O O O Si O O Si O O O Si O O O Si O O Si Si O O O O Si O O O O Si O Si O Si O Si O O O O O Si O Si Si Si O O Si Si O O O O O O Si O O O O O Si O Si Si O Si O O O O Hf O Hf Hf Hf O O O O O O Hf Hf Hf O O O Hf Hf Hf O O O O O Hf O O O O Hf Hf O O Hf O Hf O O O Hf Hf O O O Hf Hf O O Hf O Hf Hf O Hf O Hf O O O O O O O O O O O O O O Dy O O O Dy O Dy Dy O O O Dy O O Ce O Dy O Ce", "tags": "000111010100000011001001000110110001111011011111100000000101101100010110222122122112112112122112112122221111222212121212121111222122111111112222111111111111111111111", "positions_angstrom": [[7.484, 8.54, 6.387], [7.099, 0.85, 6.376], [1.597, 6.34, 6.045], [5.601, 0.629, 12.397], [5.405, 5.045, 12.152], [7.657, 8.684, 11.356], [4.735, 9.194, 9.054], [3.029, 8.8, 11.956], [6.748, 2.186, 5.509], [10.007, 2.623, 11.626], [2.865, 2.581, 6.512], [6.34, 3.605, 7.62], [8.898, 7.745, 6.434], [1.711, 3.65, 6.075], [1.023, 4.974, 6.686], [5.766, 0.5, 7.276], [2.749, 5.435, 12.571], [8.029, 4.69, 12.08], [5.43, 6.338, 6.151], [4.28, 2.982, 5.872], [6.463, 2.71, 11.162], [6.027, 9.98, 8.526], [9.657, 0.68, 8.206], [10.132, 4.578, 10.02], [5.428, 6.012, 7.766], [2.886, 7.628, 8.002], [1.308, 4.886, 8.288], [3.878, 4.466, 11.822], [1.559, 6.358, 10.421], [9.919, 5.189, 6.495], [6.482, 0.389, 9.812], [9.304, 2.001, 19.434], [6.574, 5.019, 8.403], [10.076, 2.051, 9.0], [5.82, 3.424, 6.079], [1.706, 2.719, 10.323], [5.698, 1.289, 10.91], [3.743, 3.108, 12.613], [1.52, 6.395, 12.016], [6.456, 7.503, 5.721], [4.208, 1.607, 10.288], [10.464, 6.165, 12.41], [7.07, 8.876, 7.935], [1.834, 7.849, 12.638], [6.663, 4.266, 11.373], [6.585, 5.013, 9.97], [9.174, 5.331, 13.024], [1.725, 7.842, 16.068], [8.83, 9.831, 11.136], [3.097, 2.569, 8.112], [2.08, 8.963, 5.916], [1.762, 10.338, 6.746], [2.645, 7.499, 6.397], [8.332, 1.097, 7.396], [2.472, 10.2, 8.19], [7.482, 9.965, 5.576], [10.321, 6.966, 8.445], [2.582, 8.876, 10.407], [4.007, 6.961, 5.708], [0.515, 5.766, 9.349], [4.402, 8.026, 12.163], [2.395, 1.121, 5.991], [9.249, 10.21, 9.524], [3.771, 4.205, 10.228], [0.201, 0.15, 7.076], [9.241, 6.435, 7.324], [7.943, 5.784, 8.016], [0.09, 2.973, 10.218], [3.154, 8.936, 8.924], [8.3, 0.551, 12.177], [3.181, 2.738, 9.703], [5.884, 4.93, 5.423], [5.395, 4.064, 21.56], [5.397, 7.564, 21.554], [7.922, 0.57, 21.754], [0.405, 7.491, 19.38], [7.919, 7.569, 21.751], [4.138, 0.564, 23.138], [6.578, 0.517, 18.917], [9.388, 4.066, 23.15], [2.668, 7.561, 21.745], [3.233, 0.416, 15.911], [4.116, 3.236, 15.382], [0.148, 0.577, 21.556], [5.518, 0.695, 15.125], [1.543, 5.726, 19.818], [4.14, 4.062, 23.143], [9.29, 9.482, 16.728], [7.418, 6.659, 15.652], [5.428, 2.316, 23.517], [0.098, 4.164, 18.078], [0.144, 4.064, 21.567], [9.388, 7.567, 23.138], [7.574, 7.454, 19.2], [9.476, 4.073, 19.657], [2.989, 2.31, 23.572], [1.144, 9.354, 19.902], [6.564, 2.215, 20.026], [0.18, 9.319, 23.501], [0.165, 0.203, 17.595], [1.556, 9.315, 22.033], [0.146, 7.563, 21.556], [2.672, 0.567, 21.747], [2.989, 9.312, 23.559], [7.83, 4.09, 18.574], [0.394, 0.833, 19.5], [5.963, 3.957, 19.32], [4.146, 3.736, 18.511], [8.238, 5.822, 23.571], [9.392, 0.568, 23.141], [5.399, 0.574, 21.558], [1.552, 2.314, 22.046], [2.903, 10.178, 12.729], [5.428, 9.315, 23.505], [4.942, 0.127, 17.948], [6.804, 5.817, 22.043], [1.3, 1.023, 16.097], [7.92, 4.067, 21.763], [8.36, 6.608, 13.671], [2.99, 5.817, 23.569], [4.27, 2.009, 16.907], [6.807, 9.319, 22.042], [1.506, 2.428, 19.91], [3.348, 7.803, 15.983], [7.131, 0.276, 13.875], [2.262, 4.919, 16.76], [4.137, 7.562, 23.133], [1.552, 5.811, 22.045], [8.241, 9.318, 23.569], [2.13, 4.093, 18.573], [0.178, 5.819, 23.517], [6.804, 2.318, 22.048], [1.124, 7.452, 17.52], [10.218, 2.476, 15.957], [2.257, 2.204, 17.442], [9.107, 10.232, 14.759], [6.499, 5.847, 19.902], [6.902, 9.262, 19.855], [9.238, 6.193, 19.606], [6.748, 7.6, 17.361], [8.24, 2.317, 23.577], [5.428, 5.816, 23.51], [0.18, 2.314, 23.52], [2.668, 4.063, 21.76], [6.632, 8.816, 14.483], [1.217, 6.697, 14.984], [9.837, 1.938, 13.547], [5.633, 6.258, 14.834], [9.87, 4.275, 13.99], [0.979, 9.256, 15.597], [0.105, 5.002, 16.009], [6.162, 2.461, 17.564], [3.648, 5.432, 15.127], [10.224, 8.365, 13.783], [8.292, 4.97, 16.137], [7.794, 2.081, 14.571], [7.805, 0.227, 17.351], [6.373, 7.522, 12.624], [9.25, 8.518, 18.596], [1.453, 1.558, 14.188], [8.162, 2.704, 16.621], [10.148, 9.319, 11.916], [5.021, 9.268, 16.143], [9.184, 7.695, 15.858], [3.677, 1.337, 13.745]]}, "structure_after_r2SCAN": {"cell_angstrom": [10.5, 10.5, 29.0], "elements": "Si Si O O O O O Si O O Si O O O Si O O O Si O O Si Si O O O O Si O O O O Si O Si O Si O Si O O O O O Si O Si Si Si O O Si Si O O O O O O Si O O O O O Si O Si Si O Si O O O O Hf O Hf Hf Hf O O O O O O Hf Hf Hf O O O Hf Hf Hf O O O O O Hf O O O O Hf Hf O O Hf O Hf O O O Hf Hf O O O Hf Hf O O Hf O Hf Hf O Hf O Hf O O O O O O O O O O O O O O Dy O O O Dy O Dy Dy O O O Dy O O Ce O Dy O Ce", "tags": "000111010100000011001001000110110001111011011111100000000101101100010110222122122112112112122112112122221111222212121212121111222122111111112222111111111111111111111", "positions_angstrom": [[7.484, 8.54, 6.387], [7.099, 0.85, 6.376], [1.597, 6.34, 6.045], [5.529, 0.485, 12.323], [5.429, 5.012, 12.133], [7.576, 8.68, 11.307], [4.735, 9.194, 9.054], [2.954, 8.661, 11.935], [6.748, 2.186, 5.509], [10.05, 2.651, 11.677], [2.865, 2.581, 6.512], [6.34, 3.605, 7.62], [8.898, 7.745, 6.434], [1.711, 3.65, 6.075], [1.023, 4.974, 6.686], [5.766, 0.5, 7.276], [2.702, 5.324, 12.575], [8.041, 4.409, 12.066], [5.43, 6.338, 6.151], [4.28, 2.982, 5.872], [6.342, 2.644, 11.115], [6.027, 9.98, 8.526], [9.657, 0.68, 8.206], [10.072, 4.552, 9.972], [5.428, 6.012, 7.766], [2.886, 7.628, 8.002], [1.308, 4.886, 8.288], [3.898, 4.386, 11.886], [1.51, 6.285, 10.443], [9.919, 5.189, 6.495], [6.476, 0.398, 9.786], [8.712, 1.577, 19.205], [6.574, 5.019, 8.403], [10.076, 2.051, 9.0], [5.82, 3.424, 6.079], [1.682, 2.738, 10.316], [5.612, 1.213, 10.888], [3.796, 3.122, 12.821], [1.454, 6.257, 12.034], [6.456, 7.503, 5.721], [4.107, 1.517, 10.304], [10.418, 5.929, 12.457], [7.07, 8.876, 7.935], [1.741, 7.727, 12.618], [6.644, 4.17, 11.346], [6.61, 4.993, 9.977], [9.103, 5.107, 13.062], [1.559, 7.67, 16.054], [8.812, 9.774, 11.088], [3.097, 2.569, 8.112], [2.08, 8.963, 5.916], [1.762, 10.338, 6.746], [2.645, 7.499, 6.397], [8.332, 1.097, 7.396], [2.472, 10.2, 8.19], [7.482, 9.965, 5.576], [10.321, 6.966, 8.445], [2.53, 8.864, 10.388], [4.007, 6.961, 5.708], [0.48, 5.74, 9.342], [4.308, 7.827, 12.028], [2.395, 1.121, 5.991], [9.246, 10.187, 9.499], [3.799, 4.113, 10.294], [0.201, 0.15, 7.076], [9.241, 6.435, 7.324], [7.943, 5.784, 8.016], [0.065, 2.971, 10.234], [3.154, 8.936, 8.924], [8.31, 0.488, 12.124], [3.153, 2.699, 9.706], [5.884, 4.93, 5.423], [4.901, 3.82, 21.504], [4.904, 7.321, 21.498], [7.429, 0.327, 21.699], [0.026, 7.249, 19.334], [7.426, 7.325, 21.696], [3.645, 0.32, 23.082], [6.544, 0.359, 18.853], [8.894, 3.823, 23.094], [2.175, 7.317, 21.689], [3.09, 0.203, 15.968], [3.848, 2.87, 15.503], [-0.346, 0.333, 21.5], [5.383, 0.296, 14.942], [1.047, 5.411, 19.735], [3.646, 3.818, 23.087], [9.062, 9.193, 16.636], [7.041, 6.485, 15.505], [4.935, 2.072, 23.462], [-0.338, 3.853, 17.878], [-0.35, 3.821, 21.511], [8.895, 7.324, 23.083], [7.207, 7.224, 19.126], [9.164, 3.817, 19.551], [2.495, 2.066, 23.516], [0.715, 9.1, 19.87], [6.121, 1.997, 19.974], [-0.314, 9.075, 23.445], [-0.062, -0.165, 17.56], [1.063, 9.071, 21.978], [-0.348, 7.319, 21.5], [2.179, 0.324, 21.691], [2.496, 9.068, 23.503], [7.507, 3.866, 18.549], [-0.106, 0.542, 19.429], [5.62, 3.739, 19.243], [3.752, 3.43, 18.52], [7.745, 5.578, 23.515], [8.898, 0.324, 23.085], [4.905, 0.331, 21.502], [1.059, 2.071, 21.99], [2.891, 9.991, 12.8], [4.934, 9.072, 23.449], [4.831, -0.032, 17.961], [6.311, 5.573, 21.987], [1.094, 0.703, 16.059], [7.426, 3.824, 21.708], [8.203, 6.391, 13.577], [2.496, 5.573, 23.513], [3.956, 1.745, 17.12], [6.313, 9.075, 21.986], [0.832, 2.252, 19.839], [3.152, 7.714, 16.135], [7.021, -0.022, 13.762], [1.89, 4.693, 16.726], [3.643, 7.318, 23.077], [1.058, 5.568, 21.99], [7.747, 9.074, 23.514], [1.717, 3.81, 18.469], [-0.315, 5.575, 23.461], [6.311, 2.074, 21.992], [0.774, 7.201, 17.431], [9.847, 1.852, 15.907], [1.897, 1.916, 17.487], [8.869, 9.832, 14.623], [6.1, 5.64, 19.822], [6.595, 9.055, 19.781], [8.874, 5.918, 19.491], [6.467, 7.43, 17.252], [7.747, 2.073, 23.521], [4.934, 5.572, 23.454], [-0.313, 2.07, 23.464], [2.175, 3.82, 21.705], [6.458, 8.4, 14.368], [1.12, 6.551, 14.923], [9.706, 1.771, 13.526], [5.266, 5.837, 14.978], [9.72, 4.132, 14.17], [0.772, 9.049, 15.532], [-0.311, 5.292, 16.142], [5.918, 2.297, 17.487], [3.31, 4.978, 15.06], [10.08, 8.13, 13.702], [7.92, 4.799, 16.064], [7.589, 1.802, 14.447], [7.541, -0.091, 17.154], [6.306, 7.371, 12.383], [8.91, 8.258, 18.527], [1.326, 1.356, 14.198], [7.927, 2.566, 16.479], [10.087, 9.149, 11.853], [4.874, 9.066, 16.196], [9.011, 7.33, 15.847], [3.611, 1.176, 13.822]]}, "notes_on_the_results": {"known_limit": "Where our DFT code holds a lanthanide's 4f shell in the core, it uses pslibrary's PAW files with an added f projector. That projector was set by agreement with VASP, so a repeat in VASP isn't wholly independent. "}, "run_times": ["melt and quench of 2 cells with the learned potential PET-MAD, 64 runs (165 atoms): 2,135 to 6,013 s each on 4 vCPUs (AMD EPYC, Intel Xeon).", "r²SCAN relaxation in our DFT code, 128 runs (165 atoms): 300 to 4,334 s each on 16 vCPUs (AMD EPYC, Intel Xeon).", "HSE06 single point in our DFT code, 4 runs (165 atoms): 596 to 1,143 s each on 16 vCPUs (AMD EPYC, Intel Xeon)."]}